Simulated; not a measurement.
{"formula": "YVPt6", "space_group": "P4/mmm", "property": "magnetic ground state among collinear orders", "method": {"name": "r²SCAN", "program": "dft", "known_error": "On metals of V to Ni other than oxides and halides in our tests, it told rightly whether a magnet has a net moment or is an antiferromagnet in 82 of 96, made strong magnets' net moments 14% too large on average, and gave moments to 13 of 22 that have no magnetic order. Its competing phases and elements may have used any of our builds. Put on one zero, their energies agreed within 0.13 meV per atom in nine of ten, but about one magnetic run in fifty ended in another state."}, "notes": ["The moments are spins alone, and a site's is that within a sphere whose radius is about 0.4 of its atom's shortest bond.", "A label such as Pt2 counts that element's sites, in the structure's order.", "The values with spin–orbit coupling rest on a further run, with no atom moved and the spins started along c. All the others leave it out.", "Plain r²SCAN's moments in the antiferromagnetic metals that we tested were about right where the measured ones are large, but 1 to 2 μB too high where those are about 2 μB or less. Plain r²SCAN also gives moments, small or large, to many metals that have no magnetic order."], "caution": "Some of these results are doubtful; see the notes after them.", "structure": {"cell": {"a": 3.99, "c": 8.035}, "sites": [["Y", "1a", 0, 0, 0], ["V", "1b", 0, 0, 0.5], ["Pt", "1c", 0.5, 0.5, 0], ["Pt", "1d", 0.5, 0.5, 0.5], ["Pt", "4i", 0, 0.5, 0.2669]], "relaxed_in": "r²SCAN", "starting_structure": "a calculated one from the Alexandria database"}, "values": {"magnetic_order": "antiferromagnetic", "kind_of_order_is_decided_in_this_method": true, "net_moment_μB_per_formula_unit": 0.0, "site_moments_μB": {"V": [1.44, -1.44], "Pt2": [0.1, -0.1], "Pt3": [0.04, -0.04]}, "with_spin_orbit": {"sizes_of_spin_moments_μB": {"V": 1.4}}, "without_it_on_the_same_k_points": {"sizes_of_spin_moments_μB": {"V": 1.45}}, "list_of_orders": [{"order": "the ground state's order (spins opposed in none of the V–V pairs at 3.99 Å and all at 8.04 Å)", "energy_meV_per_magnetic_atom": -6.9}, {"order": "parallel spins", "energy_meV_per_magnetic_atom": 0}, {"order": "spins opposed in all of the V–V pairs at 3.99 Å and all at 8.04 Å", "energy_meV_per_magnetic_atom": 13.6}, {"order": "spins opposed in all of the V–V pairs at 3.99 Å and half at 8.04 Å", "energy_meV_per_magnetic_atom": 23}]}, "ground_state": {"method": "r²SCAN", "program": "dft", "energy_above_hull_meV_per_atom": 16}, "notes_on_the_results": {"notes": ["By their coarse meshes of k-points, the list's energies can be several meV off.", "Spins are parallel out to 7.98 Å, and opposed in all of the V–V pairs at 8.04 Å and in none at 8.92 Å. The spins form alternating (001) layers, 8.0 Å apart.", "This is the lowest state found from eight collinear starts. The list's distances and energies, per V, are from rougher runs with fewer k-points, on the structure relaxed from parallel spins. With the full k-points, and relaxed only where that promised a gain, this state lies 6.8 meV per V below parallel spins. Relaxing this order promised next to no gain, so its structure is the one to which the parallel start relaxed. The list leaves out further states, from +30 up."]}}